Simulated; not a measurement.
{"formula": "NaSrAuSe2", "space_group": "P2/c", "property": "orbital make-up of the electronic states", "method": {"name": "r²SCAN+rVV10, with Löwdin's projections of the states", "program": "our DFT code", "known_error": "In our tests on 61 crystals, our DFT code and VASP agreed within 0.05 eV on a centre and 1 point on a share nine times in ten, but another choice of orbitals often changes a share by 10 to 60% of itself, and typically moves a centre by 0.1 eV, or by 0.3 for an early metal's d and 0.7 for a metal's p."}, "notes": ["Our DFT code projects the states on free atoms' orbitals, made orthogonal by Löwdin's method, and our own script averages over energy, so counts and shares are approximate.", "A shell's centre is the mean energy of the middle 80% of its filled states, over all its element's atoms, and its marks are the means around their 10% and 90% points. Its count includes its share of the bonds, so a formally empty shell has one too.", "Energies are from the valence-band top, and states are counted down to −12 eV, or −17 for Se 4p. A shell may have gaps between its marks, so its centre is a mean and needn't be a level. Weight in a distant band can pull a mark far out, and the centre too.", "The shares of the highest filled and the lowest empty state are means over any states that are degenerate with them. Those within 0.3 eV can differ, since a flatter band nearby can outweigh that state.", "The empty d shell of Sr is projected on for the shares, and not for the counts.", "The d shell of Sr is wide enough to take in part of the neighbours' states, so its weight in the filled states can be too high.", "These states are calculated without spin–orbit coupling, which would split Au 5d and Se 4p.", "The remaining notes are on the crystal's structure and ground state.", "The gap in r²SCAN+rVV10 is typically 20 to 30% too narrow, by our tests.", "With spin–orbit coupling a gap in r²SCAN+rVV10 is usually too narrow, so it needn't be nearer the real one than the gap without."], "caution": "Some of these results are doubtful; see the notes after them.", "structure": {"cell": {"a": 7.238, "b": 4.809, "c": 7.946, "beta": 103.19}, "sites": [["Na", "2e", 0, 0.4721, 0.25], ["Sr", "2f", 0.5, 0.7992, 0.25], ["Au", "2a", 0, 0, 0], ["Se", "4g", 0.2807, 0.2903, 0.0393]], "relaxed_in": "r²SCAN+rVV10", "starting_structure": "a calculated one from the Alexandria database"}, "values": {"filled_shells": {"Au 5d": {"electrons_per_atom": 9.6, "centre_eV": -3.31, "lower_mark_eV": -4.3, "upper_mark_eV": -1.8}, "Se 4p": {"electrons_per_atom": 5.2, "centre_eV": -1.81, "lower_mark_eV": -4.3, "upper_mark_eV": -0.5}}, "shares_within_0.3_eV_of_the_valence_band_top_percent": {"Se 4p": 79, "Au 5d": 16, "Sr 4d": 3, "the rest": 3}, "shares_within_0.3_eV_of_the_conduction_band_bottom_percent": {"Sr 4d": 34, "Se 4p": 13, "Au 5d": 4, "the rest": 49}, "shares_of_the_highest_filled_state_percent": {"Se 4p": 84, "Au 5d": 14, "Sr 4d": 1, "the rest": 1}, "shares_of_the_lowest_empty_state_percent": {"Sr 4d": 61, "Se 4p": 4, "the rest": 35}}, "ground_state": {"method": "r²SCAN+rVV10", "program": "our DFT code", "energy_above_hull_meV_per_atom": 30, "magnetic_order": "none"}, "notes_on_the_results": {"notes": ["The rest of the states lies in shells that aren't named, such as most elements' outer s, or in no orbital, as between the atoms. At the conduction-band bottom it is so large that the named shells are a poor description. Most metals' empty p shells aren't projected on, so their neighbours' counts and shares take in part of that weight."]}, "run_times": {"this_property": ["Our DFT code, r²SCAN+rVV10 single point with density of states, 2 runs (10 atoms, 80 k-points, 672-point k-mesh for the density of states): 37 to 57 s each on 16 vCPUs (Intel Xeon).", "Of these, the runs added for the analysis of the shells (methods run: r²SCAN+rVV10) used 15 vCPU-minutes.", "Of these, the runs added for the analysis of the band edges (methods run: r²SCAN+rVV10) used 9.9 vCPU-minutes.", "A calculation may also rest on runs that weren't added for it."]}}